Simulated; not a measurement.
{"formula": "Y3CrSe6", "space_group": "Pnnm", "property": "refractive index and optical absorption", "method": {"name": "r²SCAN by independent particles, moved to HSE06's gap, without excitons, local fields, phonons or spin–orbit coupling", "program": "dft", "known_error": "We have no test on magnets, and in our tests on 54 other crystals with direct gaps over 1.2 eV, it missed the refractive index measured below the gap by 3% on average."}, "notes": ["In a magnet one shift for all transitions is crude, and those within an ion's own shell, which colour many such crystals, are missing.", "HSE06 can open a false gap in a magnetic chalcogenide, pnictide or intermetallic compound of V, Cr, Fe, Co or Ni that is really a metal, or make a real gap far too wide: in one of our tests three times the measured one.", "The onsets share the error of HSE06's gap. In our tests on 44 magnetic insulators of 3d metals, HSE06 missed the measured gap, mostly an edge of absorption, by 0.7 eV on average, and was usually too wide.", "The remaining notes are on the crystal's structure and ground state.", "r²SCAN can choose the wrong magnetic order, or give one to a crystal that really has none."], "caution": "Some of these results are doubtful; see the notes after them.", "values": {"refractive_index_at_long_wavelengths": 3.02, "electronic_permittivity": 9.15, "refractive_index_at_589_nm": 3.46, "refractive_index_at_589_nm_by_polarisation": {"along a": 3.36, "along b": 3.49, "along c": 3.53}, "birefringence_at_long_wavelengths": 0.082, "birefringence_at_589_nm": 0.176, "abbe_number": null, "onset_of_direct_absorption_at_1_per_μm_eV": 1.47, "onset_above_band_gap_eV": 0.56, "onset_of_direct_absorption_at_10_per_μm_eV": 2.19, "direct_absorption_at_589_nm_per_μm": 8.7, "efficiency_of_an_ideal_solar_cell_0.5_μm_thick_by_direct_absorption_percent": 17.4}, "structure": {"cell": {"a": 13.94, "b": 16.79, "c": 3.93}, "sites": [["Y", "4g", 0.2436, 0.0979, 0], ["Y", "4g", 0.3183, 0.8524, 0], ["Y", "4g", 0.4507, 0.2776, 0], ["Cr", "2a", 0, 0, 0], ["Cr", "2c", 0, 0.5, 0], ["Se", "4g", 0.1048, 0.2462, 0], ["Se", "4g", 0.1195, 0.8903, 0], ["Se", "4g", 0.1812, 0.4799, 0], ["Se", "4g", 0.1889, 0.7101, 0], ["Se", "4g", 0.4175, 0.5766, 0], ["Se", "4g", 0.4788, 0.0981, 0]], "relaxed_in": "r²SCAN", "starting_structure": "a guess, made by putting other elements into another crystal's structure, and relaxing or resizing it with learned potentials"}, "ground_state": {"method": "r²SCAN", "program": "dft", "energy_above_hull_meV_per_atom": 22, "magnetic_order": "ferromagnetic", "kind_of_order_is_decided_in_this_method": false}, "notes_on_the_results": {"notes": ["Every transition is moved up by 0.38 eV, which makes the least direct gap 1.01 eV, as in HSE06. The band gap in HSE06 is 0.91 eV, and without a phonon or the flip of a spin nothing is absorbed between the two.", "The transition across r²SCAN's least direct gap, at Γ, is forbidden or nearly so: its Kane energy 2|p|²/m is under 0.01 eV. The first transition at that point whose mean Kane energy is 1 eV or more lies 0.98 eV higher.", "Direct absorption that is under 1 per μm, but can still matter in a thick piece, begins at the least direct gap of 1.01 eV.", "Some polarisation reaches 1 per μm at 1.45 eV, and at 1.62 eV all of them do, a spread of 0.17 eV. By axis, it is first reached at 1.62 eV along a, 1.52 eV along b and 1.45 eV along c.", "Up to 8 eV, the mean ε₂, smoothed by 0.1 eV, has a peak of 11 at 5.3 eV.", "Light of 589 nm lies above the direct gap, so the index there is the real part of a complex one, which we haven't tested and which can change fast with the wavelength. The mean index rises by 0.0497 from 656 to 486 nm, for an Abbe number of 49.4, which doesn't count, since the crystal absorbs at or near those wavelengths.", "Sunlight (AM1.5G) offers 52.1 mA/cm² above the band gap of 0.91 eV, of which a film 500 nm thick on a mirror, with no reflection at its front, absorbs 31.0 by direct transitions. With only the radiative loss of a perfect absorber with that gap, a film's efficiency would be 17.4%.", "The remaining notes are on the crystal's structure and ground state.", "The magnetic order is undecided, since the lowest states are too close to rank with confidence.", "The gap depends on the order: in r²SCAN and on the same k-points, another state, with opposed spins and no net moment, has a gap that is 0.08 eV wider.", "Without a U, the gap in r²SCAN of a compound with moments on an open d shell can be several times too narrow."]}, "run_times": {"this_property": ["HSE06 single point with band energies, 2 runs (40 atoms, 6 k-points, bands at 1 k-point, spin-polarised): 67 to 76 s each on 32 vCPUs (Intel Xeon).", "PBEsol+U single point, 6 runs (40 atoms, 4 k-points, spin-polarised): 16 to 33 s each on 4 vCPUs, summing to 2.9 min.", "PBEsol+U search for the lowest filling of the orbitals (40 atoms, 4 k-points, spin-polarised, light settings): 99 s on 4 vCPUs (AMD EPYC).", "r²SCAN single point with independent-particle optics (40 atoms, 60 k-points, 30-point k-mesh for the optics, 542 bands, k·p interpolation between the k-points, spin-polarised): 5.3 min on 16 vCPUs (Intel Xeon).", "r²SCAN single point with independent-particle optics (40 atoms, 60 k-points, 1 k-point for the optics, 138 empty bands, spin-polarised): 6.4 min on 16 vCPUs (Intel Xeon).", "Together these used 4.7 vCPU-hours."]}}